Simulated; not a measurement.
{"material": "AgTaO₃/Sr₀.₅Ca₀.₅Hf₀.₅Ti₀.₅O₃ on SrTiO₃(001)", "family": "junctions of perovskite oxides", "design": {"substrate": "SrTiO3", "face": "001", "first": "AgTaO3", "second": "Sr0.5Ca0.5Hf0.5Ti0.5O3"}, "junction": "AgTaO₃/Sr₀.₅Ca₀.₅Hf₀.₅Ti₀.₅O₃ on SrTiO₃(001)", "structure": "perovskite", "substrate": "SrTiO₃", "face": "(001)", "method": {"program": "dft", "version": "0.2.0 for most permittivities and relaxations of superlattices", "settings": "PAW at 520 eV. Each layer is relaxed in r²SCAN as a strained bulk crystal. Its band edges are those of a dielectric-dependent hybrid, which is PBE0 with its share of exact exchange set once to the inverse of the layer's electronic permittivity in r²SCAN. r²SCAN adds the shifts from a finer k-mesh and from spin–orbit coupling. The potentials at the atoms of an r²SCAN superlattice line up the two layers, whose middles are held while the interfaces relax, and the barriers are the mean of its two interfaces'."}, "check_against_measurements": {"summary": "The barrier for holes was compared with five measured junctions (Schafranek et al., 2011; Treske et al., 2015; Baniecki et al., 2017; Kim et al., 2019; Hoffmann et al., 2026), which are too few for a verdict. Two of the five are photoemission values that their authors think 0.3 and 0.4 eV too small, and two more junctions were left out since laboratories disagree. Its mean error was 0.58 eV in a value, more than the measured values' mean size of 0.34 eV, and 0.43 eV in a change between two junctions, which beats predicting no change (0.73 eV) only through one of the five. Two barriers calculated as 1.1 eV were measured as 0.16 and 0.30 eV, and one calculated as −0.54 eV as 0.15 eV. HSE06, which hadn't been chosen beforehand, did better on the same five, with 0.37 eV in a value and 0.16 eV in a change. The barrier for electrons did worse than predicting no change, with a mean error of 1.2 eV on six junctions, whose values were derived from valence offsets and gaps, or from tunnelling fits that their authors call underestimates (Kim et al., 2017 and 2019; Cho et al., 2021). Alloys and the gaps are unchecked.", "properties": {"barrier for holes": {"bar": "missed, with too few cases, an error in a change of 0.43 eV, against a bar of 0.35 and 0.73 for predicting no change, and an error in a value of 0.58 eV, against a bar of 0.17", "least_change_taken_as_resolved": "0.75 eV"}}, "failed": {"barrier for electrons": "an error in a change of 0.83 eV, against a bar of 0.13 and 0.27 for predicting no change"}}, "warnings": "An alloy is one small ordered cell, the interfaces are undoped, and the atoms don't vibrate. Whether a layer could be grown, or would relax its strain, separate or take another structure, is untested. Each bulk layer keeps a centre of inversion, so a ferroelectric is calculated unpolarised. The superlattice's free planes can polarise. In five junctions with a titanate, barring their moves in the plane changed the r²SCAN line-up by up to 0.05 eV. Relaxed in the DFT code's r²SCAN, eleven alloys' lattice constants lay from 0.1% below to 0.8% above the interpolated ones, so an alloy's strains can be out by that much. Two B cations in equal amounts are in rock-salt order, whose gap may be far from a random alloy's. The layers share an AO plane at one interface and a BO₂ plane at the other, and the barriers are the mean of the two. Those planes leave no charge even where the cations' valences differ, so any electron gas is left out.", "definitions": "The barrier for electrons is the second layer's conduction edge less the first's, and that for holes is the first's valence edge less the second's. Of the four methods, the last is the result, and the only one that the check against measurements speaks of. The substrate only sets the lattice in the plane. Strain is positive under tension, against a lattice that in an alloy is interpolated linearly between calculated ones.", "barriers_from_the_first_layer_into_the_second_eV": {"r²SCAN": {"electrons": 0.455, "holes": 0.538}, "HSE06": {"electrons": 0.607, "holes": 0.422}, "dielectric-dependent hybrid": {"electrons": 0.692, "holes": 0.706}, "that hybrid with spin–orbit coupling": {"electrons": 0.697, "holes": 0.816}}, "calculated_alignment": "straddling (type I)", "layers": [{"material": "AgTaO₃", "is_an_ordered_model_of_an_alloy": false, "strains_along_the_cell_vectors_in_the_plane_percent": [-0.54, -0.54], "principal_strains_in_the_plane_percent": [-0.54, -0.54], "strain_along_the_growth_percent": 0.44, "mean_bonds_A": {"Ta–O": 1.987}, "mean_B_O_B_angles_degrees": {"in the plane": 159.7, "across the plane": 163.9}, "electronic_permittivity_r2scan": 5.94, "share_of_exact_exchange": 0.168, "orbitals_of_the_edges_r2scan": {"valence": {"O 2p": 0.431, "Ag 4d": 0.563}, "conduction": {"Ta 5d": 1.0}}, "gap_eV": {"r²SCAN": 2.304, "HSE06": 3.408, "dielectric-dependent hybrid": 3.41, "that hybrid with spin–orbit coupling": 3.285}, "structure_before_relaxing_A": {"symbols": ["O", "O", "O", "O", "O", "O", "O", "O", "O", "O", "O", "O", "Ta", "Ta", "Ta", "Ta", "Ag", "Ag", "Ag", "Ag"], "cell": [[5.524, 0.0, 0.0], [0.0, 5.524, 0.0], [0.0, 0.0, 7.879565]], "positions": [[1.2429, 1.5191, -0.197003], [4.0049, 1.2429, 0.197003], [1.5191, 4.2811, -0.197003], [4.2811, 4.0049, 0.197003], [0.276181, 0.0, 1.969891], [2.485819, 2.762, 1.969891], [1.5191, 1.2429, 4.136785], [4.2811, 1.5191, 3.74278], [1.2429, 4.0049, 4.136785], [4.0049, 4.2811, 3.74278], [-0.276181, 0.0, 5.909673], [3.038181, 2.762, 5.909673], [0.0, 0.0, 0.0], [2.762, 2.762, 0.0], [0.0, 0.0, 3.939782], [2.762, 2.762, 3.939782], [2.762, 0.0, 1.969891], [0.0, 2.762, 1.969891], [2.762, 0.0, 5.909673], [0.0, 2.762, 5.909673]]}, "structure_after_relaxing_A": {"symbols": ["O", "O", "O", "O", "O", "O", "O", "O", "O", "O", "O", "O", "Ta", "Ta", "Ta", "Ta", "Ag", "Ag", "Ag", "Ag"], "cell": [[5.524, 0.0, 0.0], [0.0, 5.524, 0.0], [0.0, 0.136939, 7.888269]], "positions": [[1.178247, 1.719462, 7.688302], [3.940247, 1.179477, 0.199967], [1.583753, 4.481462, 7.688302], [4.345753, 3.941477, 0.199967], [0.27963, 0.034235, 1.972067], [2.48237, 2.796235, 1.972067], [1.583753, 1.247947, 4.144102], [4.345753, 1.650993, 3.744168], [1.178247, 4.009947, 4.144102], [3.940247, 4.412993, 3.744168], [5.24437, 0.102704, 5.916202], [3.04163, 2.864704, 5.916202], [0.0, 0.0, 0.0], [2.762, 2.762, 0.0], [0.0, 0.06847, 3.944135], [2.762, 2.83047, 3.944135], [2.748372, 0.034235, 1.972067], [0.013628, 2.796235, 1.972067], [2.775628, 0.102704, 5.916202], [-0.013628, 2.864704, 5.916202]]}}, {"material": "Sr₀.₅Ca₀.₅Hf₀.₅Ti₀.₅O₃", "is_an_ordered_model_of_an_alloy": true, "strains_along_the_cell_vectors_in_the_plane_percent": [-1.11, -1.11], "principal_strains_in_the_plane_percent": [-1.11, -1.11], "strain_along_the_growth_percent": 1.27, "mean_bonds_A": {"Hf–O": 2.065, "Ti–O": 1.961}, "mean_B_O_B_angles_degrees": {"in the plane": 154.9, "across the plane": 159.0}, "electronic_permittivity_r2scan": 4.76, "share_of_exact_exchange": 0.21, "orbitals_of_the_edges_r2scan": {"valence": {"O 2p": 0.993}, "conduction": {"O 2p": 0.041, "Hf 5d": 0.231, "Ti 3d": 0.726}}, "gap_eV": {"r²SCAN": 3.296, "HSE06": 4.437, "dielectric-dependent hybrid": 4.808, "that hybrid with spin–orbit coupling": 4.798}, "structure_before_relaxing_A": {"symbols": ["O", "O", "O", "O", "O", "O", "O", "O", "O", "O", "O", "O", "Hf", "Ti", "Ti", "Hf", "Sr", "Ca", "Sr", "Ca"], "cell": [[5.524, 0.0, 0.0], [0.0, 5.524, 0.0], [0.0, 0.0, 7.953082]], "positions": [[1.2429, 1.5191, -0.198822], [4.0049, 1.2429, 0.198822], [1.5191, 4.2811, -0.198822], [4.2811, 4.0049, 0.198822], [0.276207, 0.0, 1.98827], [2.485793, 2.762, 1.98827], [1.2429, 1.5191, 4.175363], [4.0049, 1.2429, 3.777719], [1.5191, 4.2811, 4.175363], [4.2811, 4.0049, 3.777719], [-0.276207, 0.0, 5.964811], [3.038207, 2.762, 5.964811], [0.0, 0.0, 0.0], [2.762, 2.762, 0.0], [0.0, 0.0, 3.976541], [2.762, 2.762, 3.976541], [2.762, 0.0, 1.98827], [0.0, 2.762, 1.98827], [2.762, 0.0, 5.964811], [0.0, 2.762, 5.964811]]}, "structure_after_relaxing_A": {"symbols": ["O", "O", "O", "O", "O", "O", "O", "O", "O", "O", "O", "O", "Hf", "Ti", "Ti", "Hf", "Sr", "Ca", "Sr", "Ca"], "cell": [[5.524, 0.0, 0.0], [0.0, 5.524, 0.0], [-0.007549, 0.006681, 8.000496]], "positions": [[1.15771, 1.678764, 7.639392], [3.856652, 1.17751, 0.109649], [1.6598, 4.353171, 7.890847], [4.358741, 3.851917, 0.361105], [0.262821, 0.251677, 2.047925], [2.394875, 2.663803, 1.952829], [1.0817, 1.605314, 4.35677], [3.938089, 1.100203, 3.89299], [1.578363, 4.430478, 4.107507], [4.434751, 3.925366, 3.643726], [5.25363, -0.244996, 5.952571], [3.121577, 2.866877, 6.047667], [-0.0, -0.0, -0.0], [2.762, 2.762, -0.0], [-0.003774, 0.00334, 4.000248], [2.758226, 2.76534, 4.000248], [2.805865, -0.114447, 1.998541], [0.029894, 2.628647, 2.006043], [2.710586, 0.121127, 6.001956], [-0.037443, 2.902034, 5.994454]]}}], "superlattice": {"thicknesses_A": {"AgTaO₃": 21.7, "Sr₀.₅Ca₀.₅Hf₀.₅Ti₀.₅O₃": 26.0}, "atoms_held": [1, 3, 6, 8, 11, 14, 17, 20, 23, 26, 29, 31, 34, 36, 39, 42, 45, 48, 51, 53, 56, 59, 63, 66, 70, 73, 76, 79, 82, 85, 89, 92, 95, 98, 102, 105, 108, 111, 115, 118], "structure_before_relaxing_A": {"symbols": ["O", "O", "O", "O", "O", "O", "O", "O", "O", "O", "O", "O", "O", "O", "O", "O", "O", "O", "O", "O", "O", "O", "O", "O", "O", "O", "O", "O", "O", "O", "O", "O", "O", "Ta", "Ta", "Ta", "Ta", "Ta", "Ta", "Ta", "Ta", "Ta", "Ta", "Ta", "Ag", "Ag", "Ag", "Ag", "Ag", "Ag", "Ag", "Ag", "Ag", "Ag", "Ag", "O", "O", "O", "O", "O", "O", "O", "O", "O", "O", "O", "O", "O", "O", "O", "O", "O", "O", "O", "O", "O", "O", "O", "O", "O", "O", "O", "O", "O", "O", "O", "O", "O", "O", "O", "O", "O", "O", "O", "Hf", "Hf", "Hf", "Ti", "Ti", "Ti", "Ti", "Ti", "Ti", "Ti", "Hf", "Hf", "Hf", "Sr", "Sr", "Sr", "Ca", "Ca", "Ca", "Sr", "Sr", "Sr", "Sr", "Ca", "Ca", "Ca"], "cell": [[5.524, 0.0, 0.0], [0.0, 5.524, 0.0], [-0.024534, 0.398296, 47.694352]], "positions": [[1.153713, 1.980818, 47.494385], [1.178247, 1.719462, 7.688302], [1.178247, 1.856401, 15.576571], [3.940247, 1.316416, 8.088236], [3.940247, 1.453355, 15.976505], [1.559219, 4.742818, 47.494385], [1.583753, 4.481462, 7.688302], [1.583753, 4.618401, 15.576571], [4.345753, 4.078416, 8.088236], [4.345753, 4.215355, 15.976505], [0.27963, 0.034235, 1.972067], [0.27963, 0.171174, 9.860336], [0.27963, 0.308113, 17.748605], [2.48237, 2.796235, 1.972067], [2.48237, 2.933174, 9.860336], [2.48237, 3.070113, 17.748605], [1.583753, 1.247947, 4.144102], [1.583753, 1.384886, 12.032371], [1.583753, 1.521825, 19.92064], [4.345753, 1.650993, 3.744168], [4.345753, 1.787932, 11.632437], [4.345753, 1.924871, 19.520706], [1.178247, 4.009947, 4.144102], [1.178247, 4.146886, 12.032371], [1.178247, 4.283825, 19.92064], [3.940247, 4.412993, 3.744168], [3.940247, 4.549932, 11.632437], [3.940247, 4.686871, 19.520706], [5.24437, 0.102704, 5.916202], [5.24437, 0.239643, 13.804471], [3.04163, 2.864704, 5.916202], [3.04163, 3.001643, 13.804471], [3.04163, 3.138582, 21.69274], [0.0, -0.0, -0.0], [0.0, 0.136939, 7.888269], [0.0, 0.273878, 15.776538], [2.762, 2.898939, 7.888269], [2.762, 3.035878, 15.776538], [0.0, 0.06847, 3.944135], [0.0, 0.205409, 11.832404], [0.0, 0.342348, 19.720673], [2.762, 2.83047, 3.944135], [2.762, 2.967409, 11.832404], [2.762, 3.104348, 19.720673], [2.748372, 0.034235, 1.972067], [2.748372, 0.171174, 9.860336], [2.748372, 0.308113, 17.748605], [0.013628, 2.796235, 1.972067], [0.013628, 2.933174, 9.860336], [0.013628, 3.070113, 17.748605], [2.775628, 0.102704, 5.916202], [2.775628, 0.239643, 13.804471], [5.510372, 2.864704, 5.916202], [5.510372, 3.001643, 13.804471], [5.510372, 3.138582, 21.69274], [1.163372, 2.050336, 23.33176], [1.155823, 2.057017, 31.332256], [1.148274, 2.063698, 39.332752], [3.854765, 1.555763, 23.802513], [3.847216, 1.562444, 31.803009], [3.839667, 1.569125, 39.803505], [3.856652, 1.17751, 0.109649], [1.665462, 4.724743, 23.583215], [1.657913, 4.731424, 31.583711], [1.650364, 4.738105, 39.584207], [4.356854, 4.23017, 24.053969], [4.349305, 4.236851, 32.054465], [4.341756, 4.243532, 40.054961], [4.358741, 3.851917, 0.361105], [0.260934, 0.62993, 25.740789], [0.253385, 0.636611, 33.741285], [0.245836, 0.643292, 41.741781], [2.392988, 3.042056, 25.645693], [2.385439, 3.048737, 33.646189], [2.37789, 3.055418, 41.646685], [1.079813, 1.983567, 28.049634], [1.072264, 1.990248, 36.05013], [1.064715, 1.996929, 44.050626], [3.936202, 1.478456, 27.585854], [3.928653, 1.485137, 35.58635], [3.921104, 1.491818, 43.586846], [1.576476, 4.808731, 27.800371], [1.568927, 4.815412, 35.800867], [1.561378, 4.822093, 43.801363], [4.432864, 4.303619, 27.33659], [4.425315, 4.3103, 35.337086], [4.417766, 4.316981, 43.337582], [5.259292, 5.650576, 21.644939], [5.251743, 5.657257, 29.645435], [5.244194, 5.663938, 37.645931], [5.236645, 5.670619, 45.646427], [3.11969, 3.24513, 29.740531], [3.112141, 3.251811, 37.741027], [3.104592, 3.258492, 45.741523], [-0.001887, 0.378253, 23.692864], [-0.009436, 0.384934, 31.69336], [-0.016985, 0.391615, 39.693856], [2.760113, 3.140253, 23.692864], [2.752564, 3.146934, 31.69336], [2.745015, 3.153615, 39.693856], [2.762, 2.762, -0.0], [-0.005661, 0.381593, 27.693112], [-0.01321, 0.388274, 35.693608], [-0.020759, 0.394955, 43.694104], [2.756339, 3.143593, 27.693112], [2.74879, 3.150274, 35.693608], [2.741241, 3.156955, 43.694104], [2.803978, 0.263806, 25.691405], [2.796429, 5.794487, 33.691901], [2.78888, 5.801168, 41.692397], [0.028007, 3.0069, 25.698907], [0.020458, 3.013581, 33.699403], [0.012909, 3.020262, 41.699899], [2.716248, 0.492699, 21.694324], [2.708699, 0.49938, 29.69482], [2.70115, 0.506061, 37.695316], [2.693601, 0.512742, 45.695812], [5.48467, 3.280287, 29.687318], [5.477121, 3.286968, 37.687814], [5.469572, 3.293649, 45.68831]]}, "structure_after_relaxing_A": {"symbols": ["O", "O", "O", "O", "O", "O", "O", "O", "O", "O", "O", "O", "O", "O", "O", "O", "O", "O", "O", "O", "O", "O", "O", "O", "O", "O", "O", "O", "O", "O", "O", "O", "O", "Ta", "Ta", "Ta", "Ta", "Ta", "Ta", "Ta", "Ta", "Ta", "Ta", "Ta", "Ag", "Ag", "Ag", "Ag", "Ag", "Ag", "Ag", "Ag", "Ag", "Ag", "Ag", "O", "O", "O", "O", "O", "O", "O", "O", "O", "O", "O", "O", "O", "O", "O", "O", "O", "O", "O", "O", "O", "O", "O", "O", "O", "O", "O", "O", "O", "O", "O", "O", "O", "O", "O", "O", "O", "O", "O", "Hf", "Hf", "Hf", "Ti", "Ti", "Ti", "Ti", "Ti", "Ti", "Ti", "Hf", "Hf", "Hf", "Sr", "Sr", "Sr", "Ca", "Ca", "Ca", "Sr", "Sr", "Sr", "Sr", "Ca", "Ca", "Ca"], "cell": [[5.524, 0.0, 0.0], [0.0, 5.524, 0.0], [-0.024534, 0.398296, 47.694352]], "positions": [[1.174647, 1.912194, 47.313812], [1.178247, 1.719462, 7.688302], [1.182239, 1.862617, 15.5813], [3.940247, 1.316416, 8.088236], [3.951041, 1.462226, 15.975752], [1.471949, 4.621597, 47.4247], [1.583753, 4.481462, 7.688302], [1.590838, 4.627098, 15.562239], [4.345753, 4.078416, 8.088236], [4.357379, 4.218753, 15.970446], [0.316867, 0.054026, 1.958746], [0.27963, 0.171174, 9.860336], [0.288922, 0.297244, 17.734323], [2.467602, 2.748533, 1.951177], [2.48237, 2.933174, 9.860336], [2.489211, 3.100304, 17.742295], [1.583701, 1.244029, 4.149732], [1.583753, 1.384886, 12.032371], [1.574895, 1.571683, 19.908647], [4.355409, 1.646844, 3.729128], [4.345753, 1.787932, 11.632437], [4.338632, 1.954144, 19.542696], [1.182392, 4.010835, 4.121863], [1.178247, 4.146886, 12.032371], [1.212662, 4.356235, 19.949944], [3.949235, 4.409042, 3.701843], [3.940247, 4.549932, 11.632437], [3.897585, 4.772422, 19.539286], [5.236898, 0.092408, 5.911545], [5.24437, 0.239643, 13.804471], [3.038459, 2.870161, 5.907818], [3.04163, 3.001643, 13.804471], [3.050939, 3.177104, 21.671807], [-0.001709, 0.0721, 0.030637], [0.0, 0.136939, 7.888269], [0.005458, 0.278255, 15.755961], [2.762, 2.898939, 7.888269], [2.767283, 3.044038, 15.786257], [0.006141, 0.068453, 3.959726], [0.0, 0.205409, 11.832404], [-0.007593, 0.380874, 19.684279], [2.765919, 2.828184, 3.899422], [2.762, 2.967409, 11.832404], [2.756469, 3.152862, 19.750347], [2.767851, 0.058766, 1.922855], [2.748372, 0.171174, 9.860336], [2.74564, 0.326789, 17.710824], [0.023149, 2.804013, 1.911995], [0.013628, 2.933174, 9.860336], [0.022872, 3.087537, 17.754792], [2.771449, 0.098816, 5.906426], [2.775628, 0.239643, 13.804471], [5.504646, 2.861109, 5.90211], [5.510372, 3.001643, 13.804471], [5.490352, 3.162167, 21.843739], [1.218571, 2.002748, 23.456117], [1.155823, 2.057017, 31.332256], [1.148071, 2.06325, 39.343719], [3.878889, 1.570058, 23.863357], [3.847216, 1.562444, 31.803009], [3.837844, 1.568999, 39.82048], [3.937126, 1.16061, 0.099744], [1.684075, 4.725356, 23.628101], [1.657913, 4.731424, 31.583711], [1.650609, 4.740251, 39.584308], [4.30694, 4.267663, 24.108751], [4.349305, 4.236851, 32.054465], [4.342177, 4.243149, 40.067217], [4.308815, 3.92713, 0.161983], [0.263179, 0.605921, 25.763099], [0.253385, 0.636611, 33.741285], [0.249464, 0.630067, 41.761816], [2.381794, 3.042941, 25.67395], [2.385439, 3.048737, 33.646189], [2.370433, 3.076547, 41.663513], [1.085393, 1.96976, 28.066335], [1.072264, 1.990248, 36.05013], [1.04185, 2.009424, 44.055862], [3.941804, 1.477073, 27.591966], [3.928653, 1.485137, 35.58635], [3.905202, 1.483311, 43.576877], [1.575795, 4.79761, 27.83154], [1.568927, 4.815412, 35.800867], [1.543796, 4.818974, 43.860495], [4.433546, 4.290503, 27.353041], [4.425315, 4.3103, 35.337086], [4.410182, 4.324117, 43.389909], [5.280979, 5.847929, 21.642245], [5.243214, 5.652608, 29.653759], [5.244194, 5.663938, 37.645931], [5.224878, 5.740721, 45.711632], [3.125657, 3.240081, 29.751721], [3.112141, 3.251811, 37.741027], [3.100113, 3.185729, 45.758891], [0.001718, 0.328357, 23.719288], [-0.009436, 0.384934, 31.69336], [-0.019337, 0.390166, 39.700238], [2.734474, 3.093598, 23.76734], [2.752564, 3.146934, 31.69336], [2.740572, 3.154309, 39.703008], [2.781843, 2.857936, 0.030734], [-0.00703, 0.368574, 27.702596], [-0.01321, 0.388274, 35.693608], [-0.017149, 0.418969, 43.712664], [2.754029, 3.136545, 27.719284], [2.74879, 3.150274, 35.693608], [2.742368, 3.157116, 43.720031], [2.798307, 0.249783, 25.715891], [2.796429, 5.794487, 33.691901], [2.785727, 5.791623, 41.705445], [0.000572, 2.971546, 25.696278], [0.020458, 3.013581, 33.699403], [0.003571, 3.023077, 41.733299], [2.753397, 0.397144, 21.772799], [2.710819, 0.497485, 29.704305], [2.70115, 0.506061, 37.695316], [2.711392, 0.521691, 45.72685], [5.488223, 3.280059, 29.688708], [5.477121, 3.286968, 37.687814], [5.49684, 3.351562, 45.750656]]}}, "run_times": ["r²SCAN relaxation of a strained layer in the DFT code, 4 runs (20 atoms): 31 to 84 s each on 16 vCPUs (AMD EPYC, Intel Xeon).", "r²SCAN bands and permittivity of a strained layer in the DFT code, 2 runs (20 atoms): 109 to 121 s each on 16 vCPUs (AMD EPYC, Intel Xeon).", "r²SCAN, HSE06, dielectric-dependent hybrid and spin–orbit levels of a strained layer in the DFT code, 2 runs (20 atoms): 78 to 253 s each on 16 vCPUs (AMD EPYC, Intel Xeon).", "r²SCAN relaxation of the superlattice (120 atoms): 237 s on 16 vCPUs (AMD EPYC)."]}